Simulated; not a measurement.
{"formula": "PtCu4Au3", "space_group": "I4/mmm", "property": "electric field gradients and quadrupole couplings", "method": {"name": "r²SCAN", "program": "dft", "known_error": "These runs use's own PAW data, which differ from the ground state's."}, "notes": ["The gradients are for atoms at rest. Vzz is the tensor's principal value of largest size. A coupling is the size of eQVzz/h, for the isotope's tabulated quadrupole moment Q (Stone, IAEA, INDC(NDS)-0833, 2021). A site's number counts its element's sites in the structure's order.", "Spin–orbit coupling is left out, which can move the gradients at and beside Pt and Au. In our tests it moved some heavy elements' by next to nothing, and Bi's in Bi₂Se₃ by over half.", "We haven't compared a gradient at Pt with measurement, so the known error doesn't cover it."], "caution": "Some of these results are doubtful; see the notes after them.", "structure": {"cell": {"a": 3.993, "c": 14.257}, "sites": [["Pt", "2a", 0, 0, 0], ["Cu", "8g", 0, 0.5, 0.1226], ["Au", "2b", 0, 0, 0.5], ["Au", "4e", 0, 0, 0.2487]], "relaxed_in": "r²SCAN", "starting_structure": "a calculated one from the Alexandria database"}, "values": {"sites": {"Pt": {"Vzz_1e21_V_per_m2": 6.94, "asymmetry": 0.0}, "Cu": {"Vzz_1e21_V_per_m2": 1.16, "asymmetry": 0.42, "isotope": "63Cu", "quadrupole_coupling_size_MHz": 6.18, "highest_NQR_line_MHz": 3.18}, "Au1": {"Vzz_1e21_V_per_m2": 15.4, "asymmetry": 0.0, "Vzz_axis": "along c", "isotope": "197Au", "quadrupole_coupling_size_MHz": 204, "highest_NQR_line_MHz": 102}, "Au2": {"Vzz_1e21_V_per_m2": 7.46, "asymmetry": 0.0, "Vzz_axis": "along c", "isotope": "197Au", "quadrupole_coupling_size_MHz": 98.7, "highest_NQR_line_MHz": 49.3}}}, "ground_state": {"method": "r²SCAN", "program": "dft", "energy_above_hull_meV_per_atom": 0, "magnetic_order": "none"}, "notes_on_the_results": {"notes": ["By Löwdin's projections in the DFT code, Au1's d orbitals hold 9.72 electrons, and dxy + dx²−y² − (dxz + dyz)/2 − dz² is −0.03, with z along the axis of Vzz; Au2's d orbitals hold 9.75 electrons, and dxy + dx²−y² − (dxz + dyz)/2 − dz² is −0.02, with z along the axis of Vzz. These counts move charge from anions to cations, so they compare only between sites with like neighbours, and to about 0.03 electron. A positive imbalance makes Vzz more positive, but uneven p orbitals, which aren't counted, often outweigh it.", "The gradient at Pt is what is left of large parts that cancel.", "The gradient at Au1 and Au2 is less sure than the known error says. Those of linear gold(I) were 11 to 38% too small, and those of square-planar gold(III) up to 1.9 mm/s off, most of all where the measured one is near zero.", "At Pt and Cu, a coarser mesh of k-points may change the gradient by up to a quarter, or by 0.04 × 10²¹ V/m² where it is small."]}, "run_times": {"this_property": ["r²SCAN single point with electric field gradients (8 atoms, 3,456 k-points): 81 s on 4 vCPUs (Intel Xeon).", "r²SCAN single point with electric field gradients on a coarser k-mesh as a check (8 atoms, 1,728 k-points): 26 s on 4 vCPUs (Intel Xeon).", "r²SCAN single point (8 atoms, 800 k-points): 26 s on 4 vCPUs (AMD EPYC).", "Together these used 8.9 vCPU-minutes."]}}